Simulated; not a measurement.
{"formula": "FeCo2Pt", "space_group": "I-4m2", "property": "optical response and colour of a metal", "method": {"name": "r²SCAN", "program": "dft", "known_error": "In our tests on 21 metals, its reflectance near 633 nm missed the measured one by 4 percentage points in the median, but by 19 to 28 in copper, TiN and AuAl₂, and in an earlier test by 38 in VN."}, "notes": ["The spectrum is that of independent particles, without local fields or spin–orbit coupling. The free electrons' damping isn't calculated, but taken as 0.1 eV. The transitions between bands are smeared by 0.1 eV, and their lifetimes, which would smooth peaks and dips, are left out.", "A reflectance is a flat surface's at normal incidence, and the colour is that of its mirror reflection in daylight. They and ε are means over polarisations. The film is free-standing and has that mean ε, and the sunlight is AM1.5G. The sphere is far smaller than the wavelength, and a value for a range is a mean over photon energy. The dip is the lowest clear local minimum from 390 to 750 nm, and its place is only rough.", "These are the figures of the magnetic order that is given, and can change much with that order. The plasma energy and colour can be far off if the moments are false.", "The lowest plasmon is taken as the first energy at which ε₁ rises through zero with an ε₂ under 2, or under 5 if that zero is sharp.", "The remaining notes are on the crystal's structure and ground state.", "r²SCAN puts the magnetic metals Cr, Fe and Co too low in energy beside many of their compounds, so one that has been made can seem unstable, most of all where that element is among its competing phases.", "r²SCAN can give a metal moments that are too large, or that the real one lacks, and can choose the wrong order."], "values": {"unscreened_plasma_energy_of_free_electrons_eV": 6.26, "least_unscreened_plasma_energy_over_polarisations_eV": 5.99, "polarisation_of_plasmon_and_onset": "none, as they are those of the mean ε", "lowest_plasmon_eV": null, "interband_onset_eV": null, "reflectance_percent": {"450 nm": 60, "550 nm": 61, "633 nm": 62, "650 nm": 62}, "permittivity_at_633_nm": {"ε1": -6.1, "ε2": 26}, "dip_in_reflectance": {"wavelength_nm": 430, "reflectance_percent": 59}, "interband_ε2": {"0.5 eV": 73, "0.75 eV": 39, "1 eV": 33, "1.25 eV": 25, "1.5 eV": 24, "2 eV": 25, "3 eV": 18, "5 eV": 6.8}, "plasmonic_quality_−ε1/ε2_at_633_nm": 0.23, "colour_CIELAB": {"L*": 82, "a*": 1, "b*": 1, "C*": 1}, "sunlight_absorbed_by_an_opaque_piece_percent": 33, "daylight_through_a_10_nm_film_percent": 18, "width_of_hyperbolic_range_eV": 0.0, "absorption_of_a_small_sphere_in_water_um2_per_um3": {"400 to 700 nm": 12, "700 to 1350 nm": 4.6}, "mean_interband_ε2_from_800_to_2500_nm": 35}, "structure": {"cell": {"a": 3.68, "c": 7.323}, "sites": [["Fe", "2a", 0, 0, 0], ["Co", "2b", 0, 0, 0.5], ["Co", "2c", 0, 0.5, 0.25], ["Pt", "2d", 0, 0.5, 0.75]], "relaxed_in": "r²SCAN", "starting_structure": "a calculated one from the Alexandria database"}, "ground_state": {"method": "r²SCAN", "program": "dft", "energy_above_hull_meV_per_atom": 71, "magnetic_order": "ferromagnetic"}, "notes_on_the_results": {"notes": ["The free electrons' plasma energy is 6.26 eV (6.4 across c and 6.0 along c). The mean ε₁ first rises through zero at 7.48 eV, but with an ε₂ of 3.1 that is too damped to count as a plasmon. With such a loss a zero counts only if its width is under a fifth of its energy, and this one's width is 2.16 eV. The mean ε has no plasmon up to 24 eV.", "The mean ε₂ of the transitions between bands is already over 1 at 0.3 eV, the lowest energy that is looked at, so no onset is given.", "At 633 nm, depending on the polarisation, it reflects 63% across c and 61% along c, a contrast of 2 points.", "The absorption of a small sphere of it in water has no strong, clear peak between 0.5 and 5 eV, but rises to 76 μm² per μm³ by 5 eV. The sphere's plasmon needs ε₁ near −3.5 and a small ε₂.", "From 7.88 eV to 8 eV, the highest that is looked at, ε₁ is negative for one polarisation and positive for another. But to count as hyperbolic it has to be larger in size than ε₂ in both, and no such range is 0.05 eV wide. Within that stretch it comes nearest at 7.99 eV, where ε is −0.28 + 4.1i across c and 0.38 + 3.9i along c."]}, "run_times": {"this_property": ["r²SCAN single point with independent-particle optics (4 atoms, 4,500 k-points, 2,250-point k-mesh for the optics, 76 bands, k·p interpolation between the k-points, spin-polarised): 2.9 min on 4 vCPUs (AMD EPYC)."]}}